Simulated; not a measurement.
{"formula": "HfTi2Fe9", "space_group": "R-3m", "property": "orbital make-up of the electronic states", "method": {"name": "r²SCAN, with Löwdin's projections of the states", "program": "our DFT code", "known_error": "In our tests on 61 crystals, our DFT code and VASP agreed within 0.05 eV on a centre and 1 point on a share nine times in ten, but another choice of orbitals often changes a share by 10 to 60% of itself, and typically moves a centre by 0.1 eV, or by 0.3 for an early metal's d and 0.7 for a metal's p."}, "notes": ["Our DFT code projects the states on free atoms' orbitals, made orthogonal by Löwdin's method, and our own script averages over energy, so counts and shares are approximate.", "A shell's centre is the mean energy of the middle 80% of its filled states, over all its element's atoms, and its marks are the means around their 10% and 90% points. Its count includes its share of the bonds, so a formally empty shell has one too.", "Energies are from the Fermi level, and states are counted down to −12 eV, or −17 for Hf 5d and Ti 3d. A shell may have gaps between its marks, so its centre is a mean and needn't be a level. Weight in a distant band can pull a mark far out, and the centre too.", "Densities of states are of both spins, and are converged to about 5%, except beside narrow peaks and in dips. Those at the Fermi level are averaged over about 0.1 eV, so beside a steep edge they take in its tail.", "The rest of the states lies in shells that aren't named, such as most elements' outer s, or in no orbital, as between the atoms. Most metals' empty p shells aren't projected on, so their neighbours' counts and shares take in part of that weight.", "These states are calculated without spin–orbit coupling, which would split Hf 5d.", "The remaining notes are on the crystal's structure and ground state.", "r²SCAN puts the magnetic metals Cr, Fe and Co too low in energy beside many of their compounds, so one that has been made can seem unstable, most of all where that element is among its competing phases.", "r²SCAN can give a metal moments that are too large, or that the real one lacks, and can choose the wrong order."], "values": {"filled_shells": {"Hf 5d": {"electrons_per_atom": 3.1, "centre_eV": -2.54, "lower_mark_eV": -4.8, "upper_mark_eV": -0.8}, "Ti 3d": {"electrons_per_atom": 2.9, "centre_eV": -1.93, "lower_mark_eV": -4.0, "upper_mark_eV": -0.6}, "Fe 3d": {"electrons_per_atom": 6.8, "centre_eV": -2.54, "lower_mark_eV": -4.4, "upper_mark_eV": -0.9}}, "states_at_the_fermi_level_per_eV_per_atom": 0.37, "mean_states_per_eV_per_atom_in_ranges_from_the_fermi_level": {"−1.5 to 0 eV": 1.17, "−0.3 to 0 eV": 0.43, "0 to 0.3 eV": 0.4, "0 to 1.5 eV": 0.91}, "shares_at_the_fermi_level_percent": {"Fe 3d": 52, "Ti 3d": 18, "Hf 5d": 7, "the rest": 22}, "states_at_the_fermi_level_per_eV_per_atom_of_its_element": {"Hf 5d": 0.33, "Ti 3d": 0.41, "Fe 3d": 0.26}}, "structure": {"cell": {"a": 4.859, "c": 23.567}, "sites": [["Hf", "3a", 0, 0, 0], ["Ti", "6c", 0, 0, 0.1436], ["Fe", "3b", 0, 0, 0.5], ["Fe", "6c", 0, 0, 0.3331], ["Fe", "18h", 0.1653, 0.8347, 0.2484]], "relaxed_in": "r²SCAN", "starting_structure": "a calculated one from the Alexandria database"}, "ground_state": {"method": "r²SCAN", "program": "our DFT code", "energy_above_hull_meV_per_atom": 35, "magnetic_order": "ferrimagnetic"}, "notes_on_the_results": {"notes": ["Within 1.5 eV of the Fermi level the density of states, per eV and atom and averaged over about 0.1 eV, is highest (2.17) at −1.20 eV. It stays above half of that from −2.43 to −0.73 eV, which reaches beyond those 1.5 eV. Within 1.5 eV of the Fermi level it is lowest (0.36) at +0.05 eV."]}, "run_times": {"this_property": ["Our DFT code, r²SCAN single point with density of states (12 atoms, 9×9×9 k-mesh, 16×16×16 k-mesh for the density of states, spin-polarised): 88 s on 16 vCPUs (AMD EPYC)."]}}